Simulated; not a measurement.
{"formula": "Ca2RhSn6", "space_group": "Amm2", "property": "orbital make-up of the electronic states", "method": {"name": "r²SCAN, with Löwdin's projections of the states", "program": "our DFT code", "known_error": "In our tests on 61 crystals, our DFT code and VASP agreed within 0.05 eV on a centre and 1 point on a share nine times in ten, but another choice of orbitals often changes a share by 10 to 60% of itself, and typically moves a centre by 0.1 eV, or by 0.3 for an early metal's d and 0.7 for a metal's p."}, "notes": ["Our DFT code projects the states on free atoms' orbitals, made orthogonal by Löwdin's method, and our own script averages over energy, so counts and shares are approximate.", "A shell's centre is the mean energy of the middle 80% of its filled states, over all its element's atoms, and its marks are the means around their 10% and 90% points. Its count includes its share of the bonds, so a formally empty shell has one too.", "Energies are from the Fermi level, and states are counted down to −12 eV, or −17 for Sn 5s and Sn 5p. A shell may have gaps between its marks, so its centre is a mean and needn't be a level. Weight in a distant band can pull a mark far out, and the centre too.", "Densities of states are of both spins, and are converged to about 5%, except beside narrow peaks and in dips. Those at the Fermi level are averaged over about 0.1 eV, so beside a steep edge they take in its tail.", "The rest of the states lies in shells that aren't named, such as most elements' outer s, or in no orbital, as between the atoms. Most metals' empty p shells aren't projected on, so their neighbours' counts and shares take in part of that weight.", "The empty d shell of Ca is projected on for the shares, and not for the counts.", "The d shell of Ca is wide enough to take in part of the neighbours' states, so its weight at the Fermi level can be too high.", "These states are calculated without spin–orbit coupling, which would split Sn 5p.", "The remaining notes are on the crystal's structure and ground state.", "r²SCAN puts grey tin, the reference for Sn, about 0.1 eV per atom too far below white tin, the metal (against the real difference in Mehl et al., arXiv:2010.07168). So a metal's formation energy can be about 0.1 eV too high for each Sn atom, as our fit to measured intermetallics also finds, with a wide scatter. That changes its energy above the hull only where elemental Sn is a competing phase."], "structure": {"cell": {"a": 4.488, "b": 4.403, "c": 24.456}, "sites": [["Ca", "2a", 0, 0, 0], ["Ca", "2a", 0, 0, 0.3355], ["Rh", "2b", 0.5, 0, 0.5543], ["Sn", "2a", 0, 0, 0.6112], ["Sn", "2a", 0, 0, 0.7293], ["Sn", "2b", 0.5, 0, 0.1127], ["Sn", "2b", 0.5, 0, 0.2313], ["Sn", "2b", 0.5, 0, 0.449], ["Sn", "2b", 0.5, 0, 0.8752]], "relaxed_in": "r²SCAN", "starting_structure": "a calculated one from the Alexandria database"}, "values": {"filled_shells": {"Rh 4d": {"electrons_per_atom": 8.6, "centre_eV": -2.39, "lower_mark_eV": -4.1, "upper_mark_eV": -0.8}, "Sn 5s": {"electrons_per_atom": 1.5, "centre_eV": -7.2, "lower_mark_eV": -9.6, "upper_mark_eV": -3.0}, "Sn 5p": {"electrons_per_atom": 2.8, "centre_eV": -2.59, "lower_mark_eV": -6.9, "upper_mark_eV": -0.5}}, "states_at_the_fermi_level_per_eV_per_atom": 0.51, "mean_states_per_eV_per_atom_in_ranges_from_the_fermi_level": {"−1.5 to 0 eV": 0.62, "−0.3 to 0 eV": 0.53, "0 to 0.3 eV": 0.46, "0 to 1.5 eV": 0.34}, "shares_at_the_fermi_level_percent": {"Sn 5p": 58, "Ca 3d": 17, "Rh 4d": 16, "Sn 5s": 5, "the rest": 4}, "states_at_the_fermi_level_per_eV_per_atom_of_its_element": {"Ca 3d": 0.39, "Rh 4d": 0.74, "Sn 5s": 0.038, "Sn 5p": 0.45}}, "ground_state": {"method": "r²SCAN", "program": "our DFT code", "energy_above_hull_meV_per_atom": 84, "magnetic_order": "none"}, "notes_on_the_results": {"notes": ["Within 1.5 eV of the Fermi level the density of states, per eV and atom and averaged over about 0.1 eV, is highest (0.76) at −1.45 eV. Within 1.5 eV of the Fermi level it is lowest (0.24) at +0.90 eV."]}, "run_times": {"this_property": ["Our DFT code, r²SCAN single point with density of states, 2 runs (9 atoms, 8×8×8 k-mesh, 15×15×15 k-mesh for the density of states): 72 s to 2.8 min each on 16 vCPUs.", "Of these, the runs added for the analysis of the shells (methods run: r²SCAN) used 44 vCPU-minutes.", "Of these, the runs added for the analysis of the Fermi level (methods run: r²SCAN) used 19 vCPU-minutes.", "A calculation may also rest on runs that weren't added for it."]}}